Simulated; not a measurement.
{"formula": "RbAg2BiBr6", "space_group": "R3", "property": "refractive index and optical absorption", "method": {"name": "r²SCAN+rVV10 by independent particles, moved to HSE06's gap, without excitons, local fields, phonons or spin–orbit coupling", "program": "dft", "known_error": "In our tests on 54 crystals with direct gaps over 1.2 eV, it missed the refractive index measured below the gap by 3% on average, while Abbe numbers were about a quarter too high, and absorption near the edge was often only half the measured."}, "notes": ["If p, d or f levels of Bi form a band edge, spin–orbit coupling mixes them, which can brighten a weak or forbidden transition, though not one that parity forbids, and can shrink the spread between polarisations.", "The onsets share the error of HSE06's gap. In our tests on 56 compounds of Tl, Pb or Bi, HSE06 without spin–orbit coupling missed the measured gap by 0.5 eV on average, and was usually too wide.", "Coordinates of k are in the reciprocal axes of the conventional cell.", "The remaining notes are on the crystal's structure and ground state.", "r²SCAN+rVV10 puts Cu's and Ag's filled d levels too high, so such a compound's gap is typically 1 to 2 eV too narrow, and can close.", "With spin–orbit coupling a gap in r²SCAN+rVV10 is usually too narrow, so it needn't be nearer the real one than the gap without."], "caution": "Some of these results are doubtful; see the notes after them.", "values": {"refractive_index_at_long_wavelengths": 2.08, "electronic_permittivity": 4.33, "refractive_index_at_589_nm": 2.18, "refractive_index_at_589_nm_by_polarisation": {"across c": 2.18, "along c": 2.17}, "birefringence_at_long_wavelengths": 0.013, "birefringence_at_589_nm": 0.019, "abbe_number": 15, "onset_of_direct_absorption_at_1_per_μm_eV": 3.5, "onset_above_band_gap_eV": 0.35, "onset_of_direct_absorption_at_10_per_μm_eV": 3.82, "direct_absorption_at_589_nm_per_μm": 0, "efficiency_of_an_ideal_solar_cell_0.5_μm_thick_by_direct_absorption_percent": 1.6}, "structure": {"cell": {"a": 7.425, "c": 20.031}, "sites": [["Rb", "3a", 0, 0, 0], ["Ag", "3a", 0, 0, 0.1981], ["Ag", "3a", 0, 0, 0.7232], ["Bi", "3a", 0, 0, 0.5318], ["Br", "9b", 0.0034, 0.3466, 0.4597], ["Br", "9b", 0.0991, 0.7606, 0.2889]], "relaxed_in": "r²SCAN+rVV10", "starting_structure": "a calculated one from the Alexandria database"}, "ground_state": {"method": "r²SCAN+rVV10", "program": "dft", "energy_above_hull_meV_per_atom": 35, "magnetic_order": "none"}, "notes_on_the_results": {"notes": ["Every transition is moved up by 0.80 eV, which makes the least direct gap 3.18 eV, as in HSE06. The band gap in HSE06 is 3.15 eV, and without phonons nothing is absorbed between the two.", "The transition across r²SCAN+rVV10's least direct gap, at a point near k = (0, 0, 0.25), is weak: its Kane energy 2|p|²/m is 0.07 eV, as a mean over polarisations (0.11 across c and 0.00 along c). The first transition at that point whose mean Kane energy is 1 eV or more lies 1.25 eV higher.", "Direct absorption that is under 1 per μm, but can still matter in a thick piece, begins at the least direct gap of 3.18 eV.", "Some polarisation reaches 1 per μm at 3.44 eV, and at 3.61 eV all of them do, a spread of 0.17 eV. By axis, it is first reached at 3.44 eV across c and 3.61 eV along c.", "Up to 10 eV, the mean ε₂, smoothed by 0.1 eV, has peaks of 5.9 at 6.0 eV and 3.3 at 8.2 eV.", "Sunlight (AM1.5G) offers 1.2 mA/cm² above the band gap of 3.15 eV, of which a film 500 nm thick on a mirror, with no reflection at its front, absorbs 0.6. With only the radiative loss of a perfect absorber with that gap, a film's efficiency would be 1.6%.", "Spin–orbit coupling, which is left out, narrows the least direct gap by 0.77 eV, and may move the onsets by as much. The Abbe number would be lower, with the edge so near to blue light. A solar cell's efficiency could be far from this one."]}, "run_times": {"this_property": ["HSE06 single point with band energies (10 atoms, 3×3×3 k-mesh, bands at 5 k-points): 15 s on 16 vCPUs (AMD EPYC).", "r²SCAN+rVV10 single point with independent-particle optics (10 atoms, 4×4×4 k-mesh, 108 bands, k·p interpolation between the k-points): 48 s on 4 vCPUs (Intel Xeon).", "r²SCAN+rVV10 single point with independent-particle optics (10 atoms, 4×4×4 k-mesh, 1 k-point for the optics, 20 empty bands): 57 s on 4 vCPUs (Intel Xeon).", "Together these used 11 vCPU-minutes."]}}